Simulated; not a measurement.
{"material": "perovskite SrTiO₃ with 1 Hf for Ti in 4 formula units, as a (111) film clamped to the lattice of SrRuO₃", "wanted": "its permittivity, soft modes and gap, as a capacitor's dielectric", "series": ["perovskite SrTiO₃ with 1 Hf for Ti in 4 formula units, as a (hkl) film clamped to the lattice of SrRuO₃: the film's plane changes", "perovskite SrTiO₃ with 1 M for Ti in 4 formula units, as a (111) film clamped to the lattice of SrRuO₃: M changes"], "method": "Plane-wave PAW DFT in VASP 6.6.1 (a patched build, r10), at 0 K and without spin, in a neutral periodic cell, Sr₄Ti₃HfO₁₂. It has a cutoff of 600 eV, mostly the GW potentials, a correction for Pulay stress, and 16 k-points, moved a quarter of a step off Γ. The learned potential PET-MAD searched for distortions from 33 shaken starts, and PBEsol relaxed its lowest minimum. Each functional relaxed the atoms and the lattice itself, and went on downhill wherever a vibration at Γ was unstable, alone or with a strain, whose stiffness was taken from the learned potential. So only distortions with this cell's period were tried. PBEsol then relaxed the cell again from the forms into which a field of 1 MV/cm, in any functional, had switched it while storing under a quarter of its work. The forms that the field gave in r²SCAN+rVV10 and the LDA were also relaxed in their own functional. None ended in another form of this phase that was clearly lower. The film is a bulk cell with no surfaces, which can stretch and shear out of its plane. Its strain is counted from the stress-free cell's lattice in the same functional, made cubic at its own volume, and is positive in tension. The electrode gives only its lattice, which is relaxed in that functional without spin. The misfit is between the two crystals' lattices, each averaged to its ideal phase's symmetry. Force constants are by central differences: along all 57 directions in PBEsol, and along the soft and polar ones (16 in r²SCAN+rVV10 and 17 in the LDA) in the others, with PBEsol's between the rest. Optical permittivities and Born charges are by perturbation theory, which VASP doesn't have for meta-GGAs. So each permittivity that is labelled r²SCAN+rVV10 has that functional's structure and forces, but PBEsol's optical part and Born charges on that structure. For fields of 1 MV/cm, the atoms are relaxed at fixed strain under the field's forces on their zero-field Born charges, with the symmetry that the field leaves. Gaps are on a finer mesh through Γ. A hybrid's is for the r²SCAN+rVV10 structure, as PBEsol's gap there plus the hybrid's change from it on a coarse mesh. The dielectric-dependent hybrid is PBE0 with its share of exact exchange set to 1 over PBEsol's mean optical permittivity there.", "definitions": "Permittivities are relative and at fixed strain, for one domain with classical ions at 0 K, and have no part from moving walls, hopping defects or carriers. a, b and c are the conventional axes of the ideal perovskite structure, as this cell deforms them. Where it shears them, values along a, b and c are along the three perpendicular directions that lie nearest to them. A mean is a third of the trace. A numerical range is for every force constant being 0.1 eV/Å² stiffer or softer, and a permittivity is given as over a value where a direction that carries a dipole is too flat to resolve. The permittivity between two fields is the change in electric displacement over the change in field, each applied to the relaxed cell. An axis's soft mode is the lowest transverse vibration that gives at least a tenth of the ions' permittivity along it, or else the one that gives most. Where several give about a tenth, a slight change in the forces can change which that is. Even with no strain, a film's plane can split equal vibrations, and so their share. A negative frequency is an imaginary one. A polar distortion is one that allows a polarisation which the ions on their ideal sites wouldn't, and may be only a dopant's off-centring. Shifts are from the nearest ideal sites, less the anions' mean shift. Their polarisation has no part from the electrons, and includes that of the atoms that move around a dopant or vacancy, which isn't ferroelectricity. Space groups hold within 0.012 Å, and coordinations are Hoppe's effective ones. A cell's framework is the bonds of the cations on Ti's sites, up to 1.3 times each one's mean length. The cell counts as its phase while it keeps most of the ideal framework's bonds, gains few others, and keeps roughly its shape, so it may be tilted, distorted, or rebuilt around a dopant.", "known_errors": ["Against measurements, where the first method is judged by marks that were set beforehand. In these checks alone, a cell with any polar distortion counts as having a 1/ε of 0, since none of the measured crystals is ferroelectric.", "1/ε of titanates and KTaO₃ at room temperature, in r²SCAN+rVV10, PBEsol and the LDA: 5 values are off by a mean 46%, 61% and 32%, or with signs −43%, −61% and −12% (mark 20%). That misses. Scored again afterwards, with each polar cell's own permittivity: 5 values are off by a mean 36%, 42% and 32%, or with signs −33%, −41% and −12%.", "1/ε of rutile, titanates and BaZrO₃ under 50 K, in r²SCAN+rVV10, PBEsol and the LDA: 6 values are off by a mean 32%, 49% and 31%, or with signs −27%, −49% and −2.7% (mark 20%). That misses.", "1/ε between undoped oxides or their axes, in r²SCAN+rVV10, PBEsol and the LDA: 20 changes are off by 23%, 24% and 26% of their mean size (mark 50%); the sign is right in 20, 20 and 20 of 20 (mark 80%). That passes. Scored again afterwards, with each polar cell's own permittivity: 20 changes are off by 24%, 26% and 26% of their mean size; the sign is right in 20, 19 and 20 of 20.", "1/ε with doping or alloying, in rutile, perovskites and MgO, where Al in rutile has only a sign, in r²SCAN+rVV10, PBEsol and the LDA: 7 changes are off by 132%, 122% and 136% of their mean size (mark 50%); the sign is right in 8, 5 and 7 of 10 (mark 80%). That misses. Scored again afterwards, with each polar cell's own permittivity: 7 changes are off by 62%, 72% and 63% of their mean size; the sign is right in 8, 6 and 7 of 10.", "Whether a crystal, alloy or strained film is ferroelectric when cold, in r²SCAN+rVV10, PBEsol and the LDA: it's right in 17, 15 and 17 of 19 (mark 80%). That passes.", "Anatase's soft mode under strain, with no measurement on strained rutile, in r²SCAN+rVV10, PBEsol and the LDA: 3 changes are off by 113%, 121% and 62% of their mean size (mark 50%); the sign is right in 3, 3 and 3 of 3 (mark 100%). That misses.", "SrTiO₃'s permittivity between ±1 MV/cm at room temperature, from a fit that is probably extrapolated, and which of two directions in rutile a field lowers more, in r²SCAN+rVV10, PBEsol and the LDA: 1 value is off by 39%, 54% and 17%, or with signs 39%, 54% and 17% (mark 30%); the sign is right in 1, 1 and 1 of 1 (mark 100%). That misses.", "Undoped oxides' soft modes at room temperature, in r²SCAN+rVV10, PBEsol and the LDA: 11 values are off by a mean 17%, 27% and 15%, or with signs −14%, −27% and −9% (mark 15%). That misses.", "Lattice constants from rutile to RuO₂, IrO₂ and SnO₂, in r²SCAN+rVV10, PBEsol and the LDA: 6 changes are off by 10%, 17% and 16% of their mean size (mark 20%); the sign is right in 6, 6 and 6 of 6 (mark 100%). That passes.", "Undoped oxides' lattice constants at room temperature, in r²SCAN+rVV10, PBEsol and the LDA: 12 values are off by a mean 0.2%, 0.3% and 1.2%, or with signs −0.2%, −0.3% and −1.2% (mark 0.5%). That passes.", "Undoped oxides' optical permittivity, which for the first method is PBEsol's on its structure, in r²SCAN+rVV10, PBEsol and the LDA: 7 values are off by a mean 15%, 16% and 15%, or with signs 15%, 16% and 15% (mark 10%). That misses.", "Undoped oxides' gaps, mostly optical ones, in HSE06, the dielectric-dependent hybrid, r²SCAN+rVV10, PBEsol and the LDA: 18 values are off by a mean 8%, 6%, 29%, 42% and 40%, or with signs −2.6%, 3.0%, −29%, −42% and −40% (mark 10%); 11 changes are off by 38%, 20%, 38%, 48% and 43% of their mean size (mark 50%); the sign is right in 10, 11, 10, 9 and 10 of 11 (mark 80%). That passes.", "Undoped SrTiO₃ is slightly ferroelectric here in r²SCAN+rVV10 and PBEsol, but not in the LDA, so a change that undoes this can raise its permittivity. The real crystal isn't polar even when cold, because of its ions' quantum motion, which is left out here.", "A ferroelectric cell's permittivity is that of one frozen domain. So a dopant or strain that makes it more polar can lower it here, and yet raise it at room temperature, by bringing the Curie point nearer. No such permittivity has a check against measurements.", "A finer k-mesh moved a soft mode's force constant by up to 0.1 eV/Å² in rutile, anatase and SrTiO₃, which is about 3% of a permittivity of 100, and 30% of one of 1,000. Equivalent axes can differ by as much. Four cases were repeated whole on finer meshes, which moved their gaps by under 1%.", "In the first 63 repeats in Quantum ESPRESSO, with other potentials, PBEsol's 1/ε differed by a median 3%. Soft crystals differed more: KTaO₃'s permittivity was about 330 here and 2,500 there, and BaO's 109 and 75.", "A doped cell is one arrangement, and not an average over them. So the arrangement, and the cell's shape, can decide the sign of a change, and of a trend with the share.", "The learned potential slightly favours polar forms. Of the first 135 cells that were searched again from another seed, two ended lower, by 1 and 4 meV per formula unit. "], "doubts": ["Some of these results are doubtful; see the notes after them."], "static_permittivity_normal_to_the_film": {"r²SCAN+rVV10": 520, "PBEsol": 148, "LDA": 213}, "static_permittivity_along_a_b_c": {"r²SCAN+rVV10": [710, 416, 54.9], "PBEsol": [190, 166, 54.0], "LDA": [286, 200, 69.8]}, "mean_static_permittivity": {"r²SCAN+rVV10": 392, "PBEsol": 137, "LDA": 185}, "principal_static_permittivities": {"r²SCAN+rVV10": [54.1, 351, 770], "PBEsol": [53.5, 165, 191], "LDA": [69.1, 181, 306]}, "optical_permittivity_along_a_b_c": {"PBEsol on the r²SCAN+rVV10 structure": [5.68, 5.68, 5.56], "PBEsol": [5.63, 5.64, 5.52], "LDA": [5.72, 5.73, 5.64]}, "normal to the film": {"static_permittivity's_numerical_range": {"r²SCAN+rVV10": [365, "no upper bound"], "PBEsol": [133, 195], "LDA": [184, 263]}, "permittivity_between_fields_of_±1_MV_per_cm": {"r²SCAN+rVV10": 147, "PBEsol": 157, "LDA": 177}, "polarisation_gained_in_each_field_uC_per_cm2": {"r²SCAN+rVV10": [14.65, 11.19], "PBEsol": [19.11, 8.45], "LDA": [11.53, 19.55]}, "energy_stored_in_each_field_J_per_cm3": {"r²SCAN+rVV10": [3.62, 4.51], "PBEsol": [4.13, 3.83], "LDA": [4.48, 4.54]}}, "soft_mode_along_a_b_c_per_cm": {"r²SCAN+rVV10": [38, 38, 206], "PBEsol": [85, 88, 210], "LDA": [52, 72, 137]}, "its_share_of_the_ions'_permittivity": {"r²SCAN+rVV10": [0.47, 0.11, 0.47], "PBEsol": [0.58, 0.51, 0.23], "LDA": [0.21, 0.17, 0.19]}, "the_cell's_lowest_and_highest_optical_vibration_per_cm": {"PBEsol": [44, 842]}, "gap_eV": {"r²SCAN+rVV10": 2.49, "PBEsol": 2.18, "LDA": 2.09, "HSE06": 3.63, "dielectric-dependent hybrid": 3.7}, "dielectric-dependent_hybrid's_share_of_exact_exchange": 0.177, "space_group": {"r²SCAN+rVV10": "P1, with a polar distortion", "PBEsol": "P1, with a polar distortion", "LDA": "P1, with a polar distortion"}, "a_b_c_A": {"r²SCAN+rVV10": [3.915, 3.919, 3.956], "PBEsol": [3.907, 3.917, 3.948], "LDA": [3.869, 3.882, 3.914]}, "angles_deg": {"r²SCAN+rVV10": [89.2, 89.3, 89.8], "PBEsol": [89.1, 89.2, 89.7], "LDA": [89.0, 89.2, 89.7]}, "volume_per_formula_unit_A3": {"r²SCAN+rVV10": 60.69, "PBEsol": 60.4, "LDA": 58.75}, "mean_polar_shift_of_Ti_along_a_b_c_A": {"r²SCAN+rVV10": [-0.011, -0.014, 0.067], "PBEsol": [-0.03, -0.03, 0.072], "LDA": [-0.005, -0.012, 0.056]}, "polarisation_of_the_ions'_shifts_by_formal_charges_uC_per_cm2": {"r²SCAN+rVV10": 7.8, "PBEsol": 9.9, "LDA": 6.8}, "mean_angle_at_the_anions_that_join_octahedra_deg": {"r²SCAN+rVV10": 167.8, "PBEsol": 166.0, "LDA": 165.7}, "as_a_film": {"normal_along_a_b_c": [0.58, 0.58, 0.57], "electrode's_a_A": {"r²SCAN+rVV10": [3.91], "PBEsol": [3.9], "LDA": [3.864]}, "strain_of_a_that_sets_the_plane_percent": {"r²SCAN+rVV10": [-0.91], "PBEsol": [-1.06], "LDA": [-0.99]}, "mean_stress_in_the_plane_GPa": {"r²SCAN+rVV10": -3.1, "PBEsol": -3.2, "LDA": -3.2}, "energy_over_the_stress-free_cell_meV_per_formula_unit": {"r²SCAN+rVV10": 11.8, "PBEsol": 13.2, "LDA": 12.1}}, "what_explains_them_in_r²SCAN+rVV10": {"by_element": {"Sr": {"mean_bond_A": 2.722, "shortest_bond_A": 2.53, "coordination": 10.7, "largest_shift_A": 0.1, "mean_PBEsol_born_charge_along_a_b_c_e": [2.5, 2.51, 2.6]}, "Hf": {"mean_bond_A": 2.049, "shortest_bond_A": 2.039, "coordination": 6.0, "largest_shift_A": 0.02, "mean_PBEsol_born_charge_along_a_b_c_e": [6.4, 6.39, 6.53]}, "Ti": {"mean_bond_A": 1.948, "shortest_bond_A": 1.867, "coordination": 5.9, "largest_shift_A": 0.1, "mean_PBEsol_born_charge_along_a_b_c_e": [6.84, 6.83, 6.45]}, "O": {"largest_shift_A": 0.38, "mean_PBEsol_born_charge_along_a_b_c_e": [-3.08, -3.08, -3.02]}}, "framework's_bonds": {"ideal": 24, "lost": 0, "new": 0}, "valence_edge": {"over_the_mean_potential_at_the_oxygen_cores_eV": 121.99, "elements'_shares": {"O": 0.98}}, "conduction_edge": {"over_the_mean_potential_at_the_oxygen_cores_eV": 124.49, "elements'_shares": {"Ti": 0.95}}}, "changes": {"from": "perovskite SrTiO₃ with 1 Hf for Ti in 4 formula units, as a (111) film at 0% biaxial strain", "1000 over the static permittivity normal to the film": {"r²SCAN+rVV10": -7.7, "PBEsol": -6.0, "LDA": -1.2, "methods_agree_on_the_sign": "yes"}, "1000 over the mean static permittivity": {"r²SCAN+rVV10": -5.9, "PBEsol": -4.2, "LDA": -0.5, "methods_agree_on_the_sign": "yes"}, "the permittivity between fields of ±1 MV/cm normal to the film": {"r²SCAN+rVV10": -7.0, "PBEsol": -12.0, "LDA": 40.0, "methods_agree_on_the_sign": "no"}, "the gap, in eV": {"r²SCAN+rVV10": -0.08, "PBEsol": -0.09, "LDA": -0.02, "HSE06": -0.08, "dielectric-dependent hybrid": -0.1, "methods_agree_on_the_sign": "too close to tell"}}, "r²SCAN+rVV10_structure": {"cell_A": [[3.919, 3.929, 0.093], [3.91, -3.91, 0.0], [-0.01, -0.019, -7.912]], "fractional_positions": {"Sr": "0.0029 0.9992 0.4893; 0.9935 0.0005 0.0069; 0.5001 0.5000 0.4897; 0.4971 0.5015 0.0062", "Hf": "0.0003 0.4999 0.7502", "Ti": "0.9967 0.5003 0.2502; 0.4996 0.9993 0.7398; 0.4968 0.0012 0.2413", "O": "0.0100 0.5226 0.4932; 0.9931 0.4770 0.0091; 0.3036 0.2881 0.7446; 0.4911 0.9789 0.5015; 0.2411 0.2391 0.2584; 0.5090 0.0212 0.0060; 0.2140 0.8021 0.7669; 0.2617 0.7399 0.2377; 0.7886 0.1968 0.7378; 0.6986 0.7122 0.7597; 0.7409 0.2602 0.2661; 0.7613 0.7603 0.2453"}}, "notes_on_the_results": {"doubts": ["In r²SCAN+rVV10 a vibration that carries a dipole is so soft that the static permittivity normal to the film is uncertain by more than 20%.", "The functionals differ more than twofold on the static permittivity normal to the film.", "The dopants have one of several orientations to the film, the same at every strain. In the stress-free cell, PBEsol's permittivity is 89.2 normal to this plane, and 89.2 to 104 over the planes that are equivalent without dopants or distortions.", "In r²SCAN+rVV10, PBEsol and the LDA a field of 1 MV/cm seems to switch the cell to another polarisation or form, so the permittivity between the fields includes that jump, and may not be reversible.", "In r²SCAN+rVV10, PBEsol and the LDA the cell is polar, so its permittivity may be a frozen ferroelectric's, and far from that at room temperature."]}, "run_times": ["a search with the learned potential PET-MAD, 3 runs (20 atoms): 62 to 105 s each on 16 vCPUs (AMD EPYC, Intel Xeon).", "PBEsol relaxation in VASP, 9 runs (20 atoms): 226 to 1,332 s each on 16 vCPUs (AMD EPYC, Intel Xeon).", "PBEsol forces on displaced atoms in VASP, 14 runs (20 atoms): 642 to 1,220 s each on 16 vCPUs (AMD EPYC, Intel Xeon).", "r²SCAN+rVV10 relaxation in VASP, 7 runs (20 atoms): 624 to 2,137 s each on 16 vCPUs (AMD EPYC, Intel Xeon).", "PBEsol permittivity and Born charges by perturbation theory in VASP, 3 runs (20 atoms): 616 to 629 s each on 16 vCPUs (AMD EPYC).", "r²SCAN+rVV10 forces on displaced atoms in VASP, 16 runs (20 atoms): 413 to 1,258 s each on 16 vCPUs (AMD EPYC, Intel Xeon).", "r²SCAN+rVV10 relaxation under constant forces in VASP, 3 runs (20 atoms): 935 to 1,243 s each on 16 vCPUs (AMD EPYC, Intel Xeon).", "PBEsol relaxation under constant forces in VASP, 2 runs (20 atoms): 307 to 574 s each on 16 vCPUs (AMD EPYC).", "LDA relaxation in VASP, 4 runs (20 atoms): 241 to 1,963 s each on 16 vCPUs (AMD EPYC, Intel Xeon).", "LDA forces on displaced atoms in VASP, 7 runs (20 atoms): 147 to 943 s each on 16 vCPUs (AMD EPYC, Intel Xeon).", "LDA permittivity and Born charges by perturbation theory in VASP (20 atoms): 522 s on 16 vCPUs (AMD EPYC).", "LDA relaxation under constant forces in VASP, 2 runs (20 atoms): 388 to 699 s each on 16 vCPUs (AMD EPYC).", "r²SCAN+rVV10 levels on a fine mesh in VASP (20 atoms): 321 s on 16 vCPUs (Intel Xeon).", "PBEsol levels on a fine mesh in VASP, 3 runs (20 atoms): 196 to 279 s each on 16 vCPUs (AMD EPYC).", "LDA levels on a fine mesh in VASP (20 atoms): 196 s on 16 vCPUs (AMD EPYC).", "HSE06 single point in VASP, 2 runs (20 atoms): 544 to 589 s each on 32 vCPUs (AMD EPYC).", "dielectric-dependent hybrid single point in VASP (20 atoms): 641 s on 32 vCPUs (AMD EPYC)."]}